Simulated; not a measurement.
{"formula": "La2Mo2O9", "space_group": "P1", "property": "band gap", "method": {"name": "HSE06, without phonons or spin–orbit coupling, but for the values that name the coupling", "program": "dft"}, "caution": "The crystal's structure or ground state is in some doubt; see the notes after the results.", "structure": {"cell": {"a": 7.049, "b": 7.21, "c": 7.323, "alpha": 93.56, "beta": 90.48, "gamma": 88.6}, "sites": [["La", "1a", 0, 0, 0], ["La", "1a", 0.2243, 0.4189, 0.3032], ["La", "1a", 0.5139, 0.2349, 0.8321], ["La", "1a", 0.744, 0.7601, 0.5812], ["Mo", "1a", 0.0463, 0.4173, 0.7728], ["Mo", "1a", 0.1914, 0.9126, 0.4744], ["Mo", "1a", 0.5294, 0.7876, 0.0215], ["Mo", "1a", 0.7017, 0.2966, 0.3609], ["O", "1a", 0.0478, 0.0057, 0.6553], ["O", "1a", 0.1965, 0.3296, 0.9676], ["O", "1a", 0.212, 0.0704, 0.3015], ["O", "1a", 0.2578, 0.3506, 0.6272], ["O", "1a", 0.3657, 0.681, 0.1657], ["O", "1a", 0.3533, 0.9614, 0.9479], ["O", "1a", 0.4094, 0.8444, 0.5642], ["O", "1a", 0.5364, 0.256, 0.1753], ["O", "1a", 0.5798, 0.5974, 0.8576], ["O", "1a", 0.5673, 0.4993, 0.4459], ["O", "1a", 0.6667, 0.1195, 0.5116], ["O", "1a", 0.7178, 0.8383, 0.1839], ["O", "1a", 0.7033, 0.9432, 0.8522], ["O", "1a", 0.8563, 0.2843, 0.8597], ["O", "1a", 0.9132, 0.2711, 0.2247], ["O", "1a", 0.9069, 0.4335, 0.5476], ["O", "1a", 1.02, 0.6583, 0.8346], ["O", "1a", 1.0519, 0.7246, 0.3853]], "relaxed_in": "r²SCAN", "starting_structure": "a calculated one from the Materials Project"}, "values": {"band_gap_eV": 4.15, "gap_type": "direct", "valence_top_at": "Γ", "conduction_bottom_at": "Γ", "least_direct_gap_eV": 4.15, "band_gap_with_spin_orbit_eV": 4.14}, "ground_state": {"method": "r²SCAN", "program": "dft", "energy_above_hull_meV_per_atom": 18, "band_gap_eV": 3.11, "magnetic_order": "none"}, "notes_on_the_results": {"notes": ["The gap with spin–orbit coupling is HSE06's, less the 0.01 eV that the coupling takes from the gap in r²SCAN on this structure.", "The remaining notes are on the crystal's structure and ground state.", "The crystal's relaxation moved far from the starting structure.", "Another structure of this formula, one built by analogy in space group P-1, lies 18 meV per atom below the crystal."], "on_the_method": {"known_error": "In our tests on 35 oxides of early transition metals to which it gave over 4 eV, HSE06's gap was always wider than the measured one, mostly an edge of absorption, by 1.0 eV on average."}}, "run_times": {"this_property": ["HSE06 single point with band energies (26 atoms, 16 k-points, bands at 1 k-point): 63 s on 16 vCPUs (AMD EPYC).", "r²SCAN+SOC single point with band energies (26 atoms, 36 k-points, with a search for the band edges over many further k-points): 2.5 min on 16 vCPUs (AMD EPYC).", "Together these used 57 vCPU-minutes.", "Of these, the runs added for a study of the band edges with spin–orbit coupling (methods run: r²SCAN+SOC) used 40 vCPU-minutes.", "A calculation may also rest on runs that weren't added for it."]}}